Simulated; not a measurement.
{"title": "A matched pair for the selective deposition of TiN: TiI₄, with no inhibitor, on H-terminated Si and on SiO₂", "precursor": "TiI₄ [titanium tetraiodide]", "series": ["Selective deposition: TiI₄ [titanium tetraiodide], with no inhibitor, on two surfaces. The first is each member in turn, and the second is amorphous SiO₂ with 4.1 OH per nm²", "Selective deposition: each precursor, with no inhibitor, on two surfaces. The first is Si(100)-(2×1), with one H on each dimer atom, and the second is amorphous SiO₂ with 4.1 OH per nm²"], "method": "Plane-wave PAW DFT, on periodic slabs. Learned potentials quenched any glass and proposed the poses and paths, and r²SCAN+rVV10 refined the lowest, so it gives the structures, bond lengths and charges. The other functionals' energies are single points on those structures, with hybrids only where the slab has a gap. A lower pose or path may exist, and only a few sorts of first reaction were searched.", "known_errors": "Such calculations failed our test of whether they predict a measured selectivity. A kinetic rule, which we fixed beforehand, turned their energies into a call of growth on one surface, on the other, or with no selectivity. It was right for 22 of 50 published cases (44%), where always saying “no selectivity” is right for 25. Of the 25 selective cases it got 6 and had 3 backwards, and it called 9 of the other 25 selective. Where all the functionals agreed it was right for 19 of 38. On 24 further cases it got 11, as does that same guess. This tests the slabs, the energies and that rule together, and says nothing of any one energy's accuracy. The simpler comparisons of rates that are given here weren't tested themselves, and neither they nor the methods' agreement should be read as a forecast of whether or where a film grows. Each surface is one small, ideal patch, which is taken to stay as it is. A rate is that of the most reactive site that was found, however scarce, so a face with few such sites can seem as reactive as one with many. Steps, grain boundaries, dirt, later reactions, the precursor's decomposition in the gas and the growth of nuclei are left out, so a ratio of first steps' rates isn't a film's selectivity. This method's transition states missed our check against measurements: r²SCAN+rVV10 put 18 of 19, mostly of small molecules on silicon and metals, lower against the gas than experiments do, and was off by 0.38 eV on average (76% of their mean size, or 3.7 decades in a rate at 250 °C), and rev-vdW-DF2 by 0.30 eV (59%). A second check judged r²SCAN+rVV10's mean errors by pass marks that we fixed beforehand. Its measurements are mostly of small molecules, and its desorptions mostly of weakly bound ones, near 200 K. The 55 free-energy barriers to desorption from metals were 22% off, mostly too high, which passes, but is no better than guessing one value for all (rev-vdW-DF2 was 30% off, mostly too low, and misses). Without Au and Ag r²SCAN+rVV10's error is 32%, which would miss. The 31 on bare oxides and graphite were 18% off, which passes (rev-vdW-DF2 was 29% off, and misses). The 20 prefactors of desorption were 1.5 decades off, mostly too high, which only just passes, but is no better than guessing one value for all. The 16 free-energy barriers to a first reaction on metals were 26% off, mostly too low, which misses (rev-vdW-DF2 was 26% off, mostly too low, and misses). The 14 free-energy barriers to a layer's decomposition on metals were 51% off, mostly too high, which misses, and is no better than guessing one value for all (rev-vdW-DF2 was 50% off, and misses). The worst was four times too high, in a perfect layer that left its fragments no free site, and 3 more layers gave no value. The 10 chances that a precursor reacts at a collision were 4.2 decades off, too high in 8, which misses, and is no better than guessing one value for all (rev-vdW-DF2 was 4.0 decades off, too high in 8, and misses). About half of those references are our estimates from the dose that saturates a face, whereas the calculation is for its best site. The 12 chances that H₂ or CH₄ reacts at a collision with a metal were 1.6 decades off, too high in 12, which passes (rev-vdW-DF2 was 1.0 decades off, too high in 10, and passes). The 43 full layers' densities were 27% off, which misses. On metals the outcome was right for 42 of 43 molecules that react on heating, and 18 of 27 that leave whole, which misses. Another 5 of its slowest cases hadn't ended. No rate was checked for a precursor of Mo, Ru or Hf, on a native oxide, or for any precursor on a layer. Our H-terminated Si(100) is taken to keep all its H, but a dimer's loss of H₂ costs only 2.2 eV on average in r²SCAN+rVV10. So a hot face has some bare dimers, whose reactions are left out, and can outweigh those that are given. The SiO₂ slab isn't in its lowest form. The values here count from the slab as it was prepared, unless they say otherwise.", "definitions": "Energies are electronic ones, in eV, with no zero-point term. A binding energy, a top and a reaction energy count from the surface and the molecule apart, and are negative where they lie lower. A reaction's top is its highest saddle, or what stands in for one, and its products may lie higher still. Its barrier is that top above the whole molecule's bound state, as it's given. No barrier was searched between that state and the gas or a path's start, so the desorption barrier is taken as the binding's size. A reaction's values are those of the site where its path was followed, and its product may lie lower at another. A table of the fastest reaction's rates takes each method's own fastest at each temperature. A star marks what is bound to the surface, and ·H a molecule or ligand that has taken up a hydrogen.", "rates": {"about": "Rates are by transition-state theory, from each named method's energies on r²SCAN+rVV10's structures, with a value for each temperature. The spread is the range of the methods' logarithms. rev-vdW-DF2 and optB88-vdW are close kin, so their agreement shows little. Gases are ideal, with their translation, rigid rotation, symmetry number and spin. Calculated vibrations are r²SCAN+rVV10's harmonic ones, of the whole molecule and of the surface's light atoms that it engages. A small imaginary one counts as real, and any under 50 cm⁻¹ is raised to that. Estimated vibrations come from a rule of ours, which turns a gas's rigid motions into soft vibrations and is fitted to calculated ones, so their prefactors are only typical ones. On 919 calculated states, most of them outside that fit, it misses the free energy's thermal part by 12% on average (about 13-fold in a rate at 280 °C), and by far more with bulky ligands, so it's shifted to match a like calculated state where there is one. Every site is taken to cover 0.2 nm², to match the calculated one, to ignore its neighbours and to trap each molecule that strikes it while it's empty. Desorption follows from that by detailed balance. “At once” marks a constant over kT/h, about 10¹³ s⁻¹, where this theory fails and no spread is given. A reaction's rate is how fast an unreacted site is converted for good, if that were its only reaction. A product can fall back until its by-product leaves, or until a further step uses it up, which is assumed to take a second. Only the time that a site spends unreacted is counted, so a rate can exceed that step's. The rate includes the wait for a molecule, so it can't exceed the collisions, and methods that all reach that limit may still differ on the barrier. Tunnelling, other conformers and a weakly bound molecule's free gliding are left out, so the spread isn't the whole error. These are single steps on an ideal face, and not rates of growth.", "celsius": [250, 400, 550], "pressures_Pa": {"precursor": 10}}, "surfaces": {"H-terminated Si": {"is": "Si(100)-(2×1), with one H on each dimer atom", "note": "This is the flat monohydride, whereas a wafer that was last cleaned in HF is rougher and richer in H.", "slab's_band_edges_from_the_vacuum_eV": {"r²SCAN+rVV10": {"highest_filled": -5.24, "lowest_empty": -3.56}, "HSE06-D3(BJ)": {"highest_filled": -5.49, "lowest_empty": -3.37}}}, "SiO₂": {"is": "amorphous SiO₂ with 4.1 OH per nm²", "note": "This is one patch of 1.5 nm² of one glass, whose sites differ from each other and from other patches'. It has strained small rings, and hollows about 5 Å deep.", "slab's_band_edges_from_the_vacuum_eV": {"r²SCAN+rVV10": {"highest_filled": -8.15, "lowest_empty": -1.93}, "HSE06-D3(BJ)": {"highest_filled": -9.09, "lowest_empty": -1.75}}}}, "precursor_on_the_clean_surfaces": {"H-terminated Si": {"cell": "1.18 nm², 80 atoms before the gas, 2×2 k-points and 510 eV", "whole_molecule": {"held_by": "no bond or hydrogen bond, going by distances", "shortest_distances_Å": {"its Ti to the face's H": 3.22}, "binding_energy_eV": {"r²SCAN+rVV10": -0.45, "rev-vdW-DF2": -0.46, "optB88-vdW": -0.62, "HSE06-D3(BJ)": -0.8, "spread": "0.35 eV (78%)"}, "vibrations": "calculated", "desorption": {"log10_rate_constant_per_second": {"r²SCAN+rVV10": ["at once", "at once", "at once"], "rev-vdW-DF2": ["at once", "at once", "at once"], "optB88-vdW": [12.3, "at once", "at once"], "HSE06-D3(BJ)": [10.6, 12.0, 12.9]}}}, "fastest_reaction_by_r²SCAN+rVV10_at_400_C": {"equation": "Si–H* + TiI₄ → Si–I* + TiHI₃", "sort": "a swap of its I for the hydrogen of the face's Si–H", "lengths_at_its_top_Å": {"Si–H, parting": 2.05, "Si–I, forming": 2.63, "Ti–H, forming": 1.76}, "barrier_eV": {"r²SCAN+rVV10": 1.06, "rev-vdW-DF2": 1.03, "optB88-vdW": 1.08, "HSE06-D3(BJ)": 0.87, "spread": "0.21 eV (20%)"}, "top_eV": {"r²SCAN+rVV10": 0.61, "rev-vdW-DF2": 0.57, "optB88-vdW": 0.46, "HSE06-D3(BJ)": 0.07, "spread": "0.54 eV (89%)"}, "reaction_energy_with_the_by_product_in_the_gas_eV": {"r²SCAN+rVV10": 0.92, "rev-vdW-DF2": 0.88, "optB88-vdW": 0.87, "HSE06-D3(BJ)": 0.71, "spread": "0.21 eV (23%)"}, "desorption_barrier_of_the_by_product_eV": {"r²SCAN+rVV10": 0.71, "rev-vdW-DF2": 0.67, "optB88-vdW": 0.75, "HSE06-D3(BJ)": 1.15, "spread": "0.48 eV (68%)"}, "vibrations": "calculated", "log10_prefactor_per_second_at_400_C": 12.2}, "log10_rate_of_the_fastest_reaction_per_site_per_second": {"r²SCAN+rVV10": [-7.7, -6.2, -5.3], "rev-vdW-DF2": [-7.3, -6.0, -5.1], "optB88-vdW": [-6.2, -5.1, -4.3], "HSE06-D3(BJ)": [-2.5, -2.2, -1.9], "spread": [5.2, 4.0, 3.4]}, "other_reactions": [{"equation": "TiI₄ → TiI₃* + I*, opening one of the face's Si–Si bonds", "r²SCAN+rVV10": {"top_eV": 0.99, "reaction_energy_eV": 0.58}, "notes_on_the_results": {"doubts": ["At 400 °C its product mostly falls back."]}}, {"equation": "Si–H* + TiI₄ → Si–TiI₃* + HI", "r²SCAN+rVV10": {"top_eV": 1.25, "reaction_energy_with_the_by_product_in_the_gas_eV": 1.08}}]}, "SiO₂": {"cell": "1.45 nm², 101 atoms before the gas, 1×1 k-points and 540 eV", "whole_molecule": {"held_by": "2 bonds between its Ti and the face's O and 1 hydrogen bond between its I and the face's H", "shortest_distances_Å": {"its Ti to the face's O": 2.2, "its I to the face's H": 2.68}, "its_most_stretched_bond": "Ti–I, by 7%", "bader_charge_of_the_bound_molecule_e": -0.02, "binding_energy_eV": {"r²SCAN+rVV10": -0.78, "rev-vdW-DF2": -0.57, "optB88-vdW": -0.82, "HSE06-D3(BJ)": -1.07, "ωB97M-V": -0.9, "spread": "0.50 eV (64%)"}, "vibrations": "calculated", "desorption": {"log10_prefactor_per_second_at_400_C": 18.0, "log10_rate_constant_per_second": {"r²SCAN+rVV10": [11.6, 13.0, "at once"], "rev-vdW-DF2": ["at once", "at once", "at once"], "optB88-vdW": [11.1, 12.7, "at once"], "HSE06-D3(BJ)": [8.8, 10.9, 12.1], "ωB97M-V": [10.4, 12.1, 13.2]}}}, "fastest_reaction_by_r²SCAN+rVV10_at_400_C": {"equation": "O–H* + TiI₄ → O–TiI₃* + HI", "sort": "exchange of its I with the face's O–H", "lengths_at_its_top_Å": {"O–H, parting": 1.11, "H–I, forming": 2.01, "Ti–O, forming": 1.94}, "barrier_eV": {"r²SCAN+rVV10": 0.43, "rev-vdW-DF2": 0.28, "optB88-vdW": 0.31, "HSE06-D3(BJ)": 0.44, "ωB97M-V": 0.6, "spread": "0.32 eV (74%)"}, "top_eV": {"r²SCAN+rVV10": -0.35, "rev-vdW-DF2": -0.28, "optB88-vdW": -0.51, "HSE06-D3(BJ)": -0.63, "ωB97M-V": -0.3, "spread": "0.35 eV (100%)"}, "reaction_energy_with_the_by_product_in_the_gas_eV": {"r²SCAN+rVV10": -0.48, "rev-vdW-DF2": -0.46, "optB88-vdW": -0.64, "HSE06-D3(BJ)": -0.74, "ωB97M-V": -0.68, "spread": "0.28 eV (58%)"}, "desorption_barrier_of_the_by_product_eV": {"r²SCAN+rVV10": 0.24, "rev-vdW-DF2": 0.22, "optB88-vdW": 0.32, "HSE06-D3(BJ)": 0.34, "ωB97M-V": 0.26, "spread": "0.12 eV (50%)"}, "vibrations": "calculated", "log10_prefactor_per_second_at_400_C": 12.3, "notes_on_the_results": {"doubts": ["A path with a saddle 0.10 eV lower was passed over, for its poorer product or its other stages."]}}, "log10_rate_of_the_fastest_reaction_per_site_per_second": {"r²SCAN+rVV10": [1.4, 0.6, 0.2], "rev-vdW-DF2": [0.8, 0.1, -0.2], "optB88-vdW": [2.9, 1.8, 1.2], "HSE06-D3(BJ)": [3.8, 2.7, 1.9], "ωB97M-V": [0.9, 0.2, -0.1], "spread": [3.0, 2.6, 2.1]}}}, "comparison": {"about": "These are calculated steps on ideal slabs, and no forecast of whether or where a film grows, even where the methods agree. A rule that we built on such steps called 22 of 50 published cases of selective deposition rightly (44%), where always saying “no selectivity” gets 25. What follows comes from the same states as the rates above. The precursor's uptake is how often an empty site gains it for at least a second. Where the bound molecule stays that long, every collision is assumed to count, less any that a calculated saddle before that state turns back. Otherwise it's the collisions times the chance of its likeliest reaction that leaves its central atom there. It has a range where a product can fall back or carry that atom off, or where the whole molecule, if it ignored its neighbours, would fill most sites but leaves within a second, as the further step that uses that state up takes a second or no time. Where r²SCAN+rVV10 has a by-product leave within that second, its calculated exit is the further step, and gives no range.", "log10_of_the_precursor's_uptake_on_H-terminated Si_over_that_on_SiO₂": {"r²SCAN+rVV10": ["-15.3 to -9.1", "-11.7 to -6.9", "-9.4 to -5.4"], "rev-vdW-DF2": ["-13.9 to -8.1", "-10.6 to -6.1", "-8.5 to -4.8"], "optB88-vdW": ["-15.0 to -9.1", "-11.5 to -6.9", "-9.2 to -5.5"], "HSE06-D3(BJ)": ["-11.3 to -6.2", "-8.9 to -4.9", "-7.1 to -3.8"], "spread": [4.0, 2.8, 2.3]}, "at_400_C": "By r²SCAN+rVV10, on H-terminated Si the precursor is taken up by reacting (Si–H* + TiI₄ → Si–TiI₃* + HI), at under 10^-10 s⁻¹, or at about 10^-6 s⁻¹ if the product of another path (Si–H* + TiI₄ → Si–I* + TiHI₃), which can fall back or desorb, is used up at once. On H-terminated Si every H is taken to stay, but some may leave as H₂ at this temperature, and the uptake at the freed atoms, which is left out, could be far faster and so overturn any lead of the other face's. On SiO₂ the precursor is taken up by reacting (O–H* + TiI₄ → O–TiI₃* + HI), at about 10^1 s⁻¹. On SiO₂ that reaction may have an easier way than the one that is given, so the rate may be too low. Its calculated uptake is at least tenfold faster on SiO₂ by all 4 methods."}, "run_times": {"about": "Measured hours of all the calculations that this pair draws on, most of which other records share. A card is a GPU.", "programs": ["dft", "dft", "PET-MAD-S 1.6.0", "simple-dftd3 1.7"], "r²SCAN+rVV10": {"core_hours": 154.84}, "rev-vdW-DF2": {"core_hours": 9.9}, "optB88-vdW": {"core_hours": 14.73}, "HSE06-D3(BJ)": {"core_hours": 48.29, "card_hours": 0.01}, "ωB97M-V": {"core_hours": 14.75, "card_hours": 0.01}, "searches, and other runs": {"core_hours": 58.21, "card_hours": 0.07}}}